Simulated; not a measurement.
{"formula": "Rh6InGa5", "space_group": "Cmmm", "property": "plasma frequency and Fermi velocity", "method": {"name": "r²SCAN", "program": "The DFT code and BoltzTraP2 26.3.1", "known_error": "In our tests on 28 metals, its plasma frequencies missed the measured ones by 13% in the median and were mostly too high, most of all in the magnets Fe and FeSn, at 1.7 and 2.6 times the measured."}, "notes": ["BoltzTraP2 interpolated the bands from 1368 irreducible k-points. The sums over the Fermi surface are at 300 K, without spin–orbit coupling. The plasma frequency is Drude's, unscreened. All electrons are taken to have one mean free path λ, which isn't calculated. Correlations that make electrons heavier are left out."], "values": {"plasma_frequency_eV": 4.83, "rms_fermi_velocity_1e5_m_per_s": 5.98, "resistivity_times_mean_free_path_1e-16_ohm_m2": 15.0, "lowest_plasma_frequency_eV": 4.76, "highest_plasma_frequency_eV": 4.89, "resistivity_times_mean_free_path_along_best_axis_1e-16_ohm_m2": 14.5, "resistivity_times_mean_free_path_along_worst_axis_1e-16_ohm_m2": 15.3}, "structure": {"cell": {"a": 4.299, "b": 12.904, "c": 6.077}, "sites": [["Rh", "4k", 0, 0, 0.2616], ["Rh", "8n", 0, 0.3287, 0.2544], ["In", "2b", 0.5, 0, 0], ["Ga", "2c", 0.5, 0, 0.5], ["Ga", "4i", 0, 0.1669, 0], ["Ga", "4j", 0, 0.166, 0.5]], "relaxed_in": "r²SCAN", "starting_structure": "a calculated one from the Alexandria database"}, "ground_state": {"method": "r²SCAN", "program": "dft", "energy_above_hull_meV_per_atom": 34, "magnetic_order": "none"}, "notes_on_the_results": {"notes": ["The plasma frequency is 4.89 eV along b, 4.85 along a and 4.76 along c, with a root mean square of 4.83. On their own k-mesh, these sums have 0.35 states per eV and atom at the Fermi level.", "The resistivity times λ is 14.5 × 10⁻¹⁶ Ω m² along a, 15.3 along b and 15.3 along c, with a harmonic mean of 15.0."]}, "run_times": {"this_property": ["r²SCAN single point with band energies, 8 runs (12 atoms, 270 k-points): from 12 s (bands at 88 k-points) to 25 s (bands at 684 k-points) on 16 vCPUs (AMD EPYC), summing to 2.6 min.", "BoltzTraP2, band interpolation and Boltzmann transport, 4 runs (12 atoms, 7 bands): from 9 s (88 irreducible k-points) to 15 s (1,368 irreducible k-points) on 4 vCPUs (AMD EPYC), summing to 50 s.", "Together these used 45 vCPU-minutes."]}}